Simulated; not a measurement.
{"fragment": "HBr", "formula": "HBr", "covered_by": "Br*, 8 in the cell, or 6.4 a nm²", "face": "tetragonal WSi₂(112)", "about": "Part of a network of reactions for the thermal atomic layer deposition of WSi2 on itself. The slab was cut from the crystal at rev-vdW-DF2's lattice (a = 3.226, c = 7.858 Å), and is 8.4 Å thick, with its lowest 57% of atoms held and Si outermost. In rev-vdW-DF2 it had the lowest surface energy of 19 endings of 9 low-index faces that aren't polar, each in its smallest cell, at chemical potentials midway between those of the film's equilibria with its two neighbouring solids. In rev-vdW-DF2's tests of this slab with Cl, CO and an adatom, a finer k-mesh than the energies' moved an energy of adsorption by up to 0.005 eV (0.3%), a wider cell (where the site was the same) by 0.04 eV (2.4%), and more held layers by 0.09 eV (5.5%), where the percentages are of those energies' mean size. Its outer atoms shift off their symmetric places, in patterns that lie within 0.02 eV a cell of one another. The film is taken to be this form of the crystal, though it may grow in another, or be amorphous.", "method": "Plane-wave PAW DFT in our DFT code. rev-vdW-DF2 made the structures and vibrations, from starts that learned potentials proposed, and r²SCAN+rVV10, optB88-vdW and RPBE are single points on those structures. optB88-vdW is close kin to rev-vdW-DF2, so their agreement shows little. RPBE has no dispersion, so it binds large fragments too weakly, to the slab and to each other. A star marks what is adsorbed. Energies are electronic, with no zero-point energy unless they say so. PET-MAD ran with D3 dispersion. The slab is W24Si60, with its lowest 48 atoms held, in a cell of 1.24 nm² by 27.5 Å, with a dipole correction. Its k-mesh is 2×2 shifted for structures and 3×3 for energies, which are extrapolated from a Gaussian smearing of 0.2 eV. Each energy had a search for lower electronic states. rev-vdW-DF2's also tested for a magnet, and the other methods have spin only where it found one. In a bond or a structure the slab's atoms are marked (s) and the layer's (l), and z is from the slab's highest atom under the layer alone. Atoms count as bonded within 1.22 times the sum of their covalent radii plus 0.1 Å, and hollows of different stacking aren't told apart. Wavenumbers are with the slab held still, so by the reduced mass the stretch of a bond to one of its atoms is too low, by up to about half where that atom is much the lighter. The layer is held still too, so the stretch of a heavy atom's bond to one of its light atoms can be several times too low. The layer's copies are spectators, and whatever the equation names is added to them. Every structure has that same count, which stay whole on the slab but are arranged anew, and its energy is taken against the layer alone, as its own search arranged it, which needn't be the lowest way. What is added can squeeze the spectators into the rest of a small cell, which can cost more than on a wide face at this coverage. Only a metal atom that is added, bare or in a complex, may bond to spectators, and not if one of its ligands is their like. Any other bond to one counts as another species, and so as another step. Whether such a layer would form, or last at a process's temperature, isn't tested here.", "the_layer_alone_in_rev-vdW-DF2": {"copies_by_their_bonds": {"Br to 1 Si": 6, "Br to 1 Si and 1 W": 2}, "it_rebuilds_the_face": "It moves atoms of the slab by up to about 0.9 Å."}, "known_errors": ["Against 9 binding energies of H, O and small molecules on Ru, Rh and Ir, derived from measurements, the mean absolute error was 0.33 eV (29% of the mean size) in rev-vdW-DF2, 0.49 (43%) in r²SCAN+rVV10, 0.33 (29%) in optB88-vdW and 0.29 (25%) in RPBE. In rev-vdW-DF2, all of them were too strong. RPBE's error is mostly that of NH₃ and two alkanes, which it binds too weakly or not at all. In rev-vdW-DF2, 7 differences between them of over 0.2 eV (0.61 on average) were 25% off, and 100% had the right sign. So rev-vdW-DF2 missed our pass mark (0.2 eV and 25%, with differences under 50% off and 85% right in sign). Trends between faces are barely tested. No measured case had a halogen, a precursor or a large ligand, or was on Mo or a compound.", "That check is of clean faces. Among spectators only two values were checked, water's binding among O on Ru and CO's barrier to burning among O on Rh (with 0.44 of a layer, against the measured 0.5), and the mean absolute error was 0.18 eV (20% of the mean size) in rev-vdW-DF2, 0.33 (37%) in r²SCAN+rVV10, 0.18 (21%) in optB88-vdW and 0.27 (30%) in RPBE. These are too few for a pass.", "A lower arrangement may exist. A fragment that is no step's reactant has seldom had such a start.", "Of 161 random states and tops on covered faces, a search twice as long from another seed found one lower by over 0.1 eV for 29 (18%), by 1.12 eV at most, and only a higher one for 25. It found one for 1 of the 2 that had none.", "In 14 random cases with no spin in the narrower cells, VASP's r²SCAN+rVV10 gave the saddles' heights over their two ends within 0.008 eV of this program's on average (1.0% of their mean size), and 0.04 eV at worst."], "search": "The learned potential PET-MAD relaxed 124 starts, and then 96 changes to the lowest. Some were set aside, as it broke up (10 starts); a spectator rose out of contact with the slab (5 starts); it bonded to a spectator (4 starts); one of the slab's atoms left its site (2 starts). Another learned potential relaxed the lowest again. DFT relaxed 5 of the proposed structures.", "reaction": "HBr(g) → HBr*", "its_energy_eV": {"covered": {"rev-vdW-DF2": -0.23, "r²SCAN+rVV10": -0.24, "optB88-vdW": -0.28, "RPBE": 0.05, "range": "0.33 eV, 165% of their mean size (0.05 eV without RPBE)", "signs": "differ, but only by RPBE's"}, "clean": {"rev-vdW-DF2": -0.3, "r²SCAN+rVV10": -0.31, "optB88-vdW": -0.34, "RPBE": 0.03}}, "rise_from_the_clean_face_eV": {"rev-vdW-DF2": 0.07, "r²SCAN+rVV10": 0.07, "optB88-vdW": 0.06, "RPBE": 0.02, "range": "0.05 eV, of values near zero (0.01 eV without RPBE)", "signs": "too near zero to tell"}, "in_rev-vdW-DF2": {"bonded": "it lies clear of the slab", "bonded_on_the_clean_face": "no bond to the slab", "bonds_to_the_slab_Å": "none, and the nearest contact is 4.17 Å", "own_bonds_Å": {"Br1–H2": 1.45}, "bader_charge_e": -0.02, "bader_charges_e": {"Br1": -0.16, "H2": 0.14}, "work_function_eV": {"the_layer_alone": 5.37, "with_it": 5.53}, "wavenumbers_cm-1": "28 28 35 218 272 2380", "to_the_nearest_spectators_Å": ["H2–Br(l) 2.60", "Br1–Br(l) 3.87", "Br1–Br(l) 3.96"], "structure_Å": "Br1 0.00 0.00 4.35; H2 0.03 1.11 3.43; Br(l) 0.54 3.35 2.20; Br(l) 1.02 -2.05 1.23; Br(l) -3.34 0.10 2.21"}, "notes_on_the_results": {"doubts": ["HBr*, with the layer, moves an atom of the slab by about 0.95 Å, so it doesn't simply lie on the face as that was cut."]}, "run_times": ["a search for a fragment's layers with the learned potential PET-MAD (100 atoms): 1,198 s on 16 vCPUs (AMD EPYC).", "anneals by molecular dynamics, and relaxations with a learned potential, and not DFT (92 atoms): 98 s on one shared H100.", "relaxations with a learned potential, and not DFT, 2 runs (92 to 94 atoms): 1 to 2 s each on one shared H100.", "rev-vdW-DF2 relaxation of a slab in our DFT code, 10 runs (92 to 94 atoms): 57 to 192 s each on 16 vCPUs (AMD EPYC, Intel Xeon).", "rev-vdW-DF2 single point on a slab in our DFT code, with a search for lower electronic states, 4 runs (92 to 94 atoms): 29 to 445 s each on 16 vCPUs (AMD EPYC, Intel Xeon).", "a search for a fragment's poses with the learned potential PET-MAD (86 atoms): 122 s on 16 vCPUs (AMD EPYC).", "a search for a fragment's poses among spectators with the learned potential PET-MAD (94 atoms): 712 s on 16 vCPUs (Intel Xeon).", "r²SCAN+rVV10 single point on a slab in our DFT code, with a search for lower electronic states, 2 runs (92 to 94 atoms): 214 to 668 s each on 16 vCPUs (Intel Xeon).", "optB88-vdW single point on a slab in our DFT code, with a search for lower electronic states, 2 runs (92 to 94 atoms): 59 to 75 s each on 16 vCPUs (Intel Xeon).", "RPBE single point on a slab in our DFT code, with a search for lower electronic states, 2 runs (92 to 94 atoms): 33 to 48 s each on 16 vCPUs (AMD EPYC, Intel Xeon).", "rev-vdW-DF2 force constants of an adsorbate by finite differences in our DFT code (94 atoms): 323 s on 16 vCPUs (Intel Xeon)."]}